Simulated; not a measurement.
{"formula": "NaBS2O8", "space_group": "P2/c", "property": "point defect", "of": {"defect": "Na vacancy"}, "method": {"name": "r²SCAN supercell at one k-point, searched from several starting structures in PBEsol, corrected for its size, and set against HSE06's band edges", "program": "VASP 6.6.1, with our DFT code for the band edges and the permittivity, and pydefect 0.10.1 for the correction", "known_error": "This sort of defect wasn't checked systematically, but donors' levels deeper than 0.1 eV were 0.4 eV from measured ones on average, and anion vacancies' 0.6 eV, and localised holes were up to 0.8 eV too deep; formation energies were 0.5 eV off for Schottky and Frenkel pairs, nearly all in halides, and a like calculation of neutral oxygen vacancies was 0.8 eV off."}, "notes": ["Charges from +1 to −1 were calculated, in a supercell of 96 atoms whose images lie 11.0 Å apart. There, at one mean-value k-point, away from Γ, VASP relaxed seven defect structures with PBEsol, and then, with r²SCAN, the best at each charge that the defect held. A relaxation stops, often at its first step in the second functional, once it is predicted to gain under 4 meV more in the first or 8 meV in the second, and that gain is counted. One that runs out of steps may have up to 50 meV left. The size correction (after Kumagai and Oba) uses a static permittivity of 3.4 to 5.9 by axis.", "The remaining notes are on the crystal's structure and ground state.", "The gap in r²SCAN is typically 20 to 30% too narrow, by our tests."], "caution": "Some of these results are doubtful; see the notes after them.", "values": {"host_band_gap_eV": 8.24, "stable_charges": [0, -1], "further_charges_may_be_stable": true, "transition_levels": [{"charges": "0/-1", "above_valence_band_eV": 2.22, "below_conduction_band_eV": 6.03, "kind": "hole localised at the defect"}], "formation_energy_with_fermi_level_at_valence_band_top_eV": {"0": 1.06, "-1": 3.27}, "formation_energy_with_fermi_level_in_mid_gap_eV": -0.85, "growth_for_these_energies": {"favours_the_defect": "most", "chemical_potentials_from_elements_at_0_K_eV": {"Na": -4.73}, "in_equilibrium_with": ["O₂ gas at 1000 K and 1 bar", "solid B₂S₂O₉ from the Materials Project", "solid NaBS₄O₁₄ from the Materials Project"]}, "opposite_growth": {"chemical_potentials_from_elements_at_0_K_eV": {"Na": -3.55}, "in_equilibrium_with": ["elemental S", "solid Na₂S₂O₇ from the Materials Project", "solid B₂O₃ from the Materials Project"], "adds_to_formation_energy_eV": 1.18}, "unpaired_electrons": {"0": 1, "-1": 0}, "capture_of_a_carrier": {"charge_before": 0, "captures": "electron", "zero_phonon_line_eV": 6.03, "relaxation_energy_eV": 1.63, "mean_phonon_energy_meV": 98, "huang_rhys_factor": 16.6, "classical_barrier_to_nonradiative_capture_eV": 2.97, "emission_peak_if_radiative_eV": 4.4, "emission_width_at_300_K_eV": 0.96}}, "structure": {"cell": {"a": 5.513, "b": 7.535, "c": 7.77, "beta": 108.78}, "sites": [["Na", "2e", 0, 0.066, 0.25], ["B", "2f", 0.5, 0.5457, 0.25], ["S", "4g", 0.3685, 0.2746, 0.0051], ["O", "4g", 0.1628, 0.1535, 0.9927], ["O", "4g", 0.3224, 0.4422, 0.1038], ["O", "4g", 0.3257, 0.3406, 0.8111], ["O", "4g", 0.3747, 0.2121, 0.4131]], "relaxed_in": "r²SCAN", "starting_structure": "a calculated one from the Materials Project"}, "ground_state": {"method": "r²SCAN", "program": "our DFT code", "energy_above_hull_meV_per_atom": 0, "magnetic_order": "none"}, "notes_on_the_results": {"notes": ["Aligned by the mean electrostatic potential, HSE06's valence-band top lies 0.87 eV below r²SCAN's, and its conduction-band bottom 0.36 eV above r²SCAN's, whose gap is 7.01 eV with the supercell's settings. Unless it is said below, a deep level stays put while those edges move, so its depth changes by that edge's shift.", "At the level (0/−1) the hole is localised on a pair of O that were 2.46 Å apart. Its energy is taken from the orbital that it empties, in the distorted cell with that orbital filled, since r²SCAN would spread it out, and moves with the valence-band top from r²SCAN to HSE06. It isn't known whether the defect can turn positive, since no starting structure put a second hole into the first one's distortion.", "At a charge of −1, its 6 nearest O (at first 2.32 to 2.53 Å away) move about 0.05 Å outwards. At a charge of 0 the defect has the localised hole. It is shared by two O, which close from 2.46 to 2.26 Å and hold 58% and 36% of its orbital.", "At a charge of 0 the defect can capture an electron from the conduction-band bottom, which frees 6.03 eV. The atoms then move, by 3.0 amu^½ Å in mass-weighted distance, and give 1.63 eV to phonons, so the emission peaks at 4.40 eV. Of that relaxation, 0.41 eV is the correction for the cell's size, mostly for the ions' polarisation beyond it. The motion and its forces are only those within the cell. By the forces that set off that motion, the phonons' mean energy is 98 meV, and so the Huang–Rhys factor is 17. That makes the band 0.94 eV wide at half its height in the cold, and 0.96 eV at 300 K. The two states' parabolas cross 3.0 eV up, which is the classical barrier to capture without light. Any error in HSE06's gap passes into these energies. Stiff modes rule the phonons' mean energy, so the Huang–Rhys factor is a lower bound. The electron is taken from its band's edge, though by this method it first traps itself in this crystal, by 2.86 eV, which would lower the zero-phonon line by as much. In our tests in GaN, this method's emission peaks were 0.15 to 0.9 eV too low.", "By this method a hole also traps itself in the perfect crystal, by 1.14 eV, so no more than the rest of its depth binds it to the defect.", "O₂ is taken as no richer than at 1000 K and 1 bar, and all else is at 0 K. With the Fermi level less than 4.97 eV below the conduction-band bottom its energy is below zero, so it would form until it had pushed the Fermi level back.", "HSE06 often makes so wide a gap too narrow, by a few tenths of an eV or, in the widest, by over 2 eV, so levels may lie further from one edge or both than is given, and one just inside the true gap may be missed. The edges' error also passes into the formation energies of charged states, and of those with a shallow or localised carrier."]}, "run_times": {"this_property": ["Our DFT code, r²SCAN single point (24 atoms, 36 k-points): 21 s on 4 vCPUs (Intel Xeon).", "Our DFT code, HSE06 single point (24 atoms, 20 k-points): 26 s on 16 vCPUs (AMD EPYC).", "Our DFT code, r²SCAN single point with band energies (24 atoms, 72 k-points, bands at 4 k-points): 4 s on 16 vCPUs (AMD EPYC).", "Our DFT code, r²SCAN DFPT Γ-point phonons, permittivity and Born charges with their ground state (24 atoms, 36 k-points, further k-points of its own for the field's response): 44 s on 16 vCPUs (AMD EPYC).", "pydefect, finite-size charge corrections, 17 runs: 2 to 4 s each on 4 vCPUs (Intel Xeon), summing to 46 s.", "Its runs, timed or not, include those on the perfect crystal, and any on an element, but not those behind its hull of competing phases."]}}